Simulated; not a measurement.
{"formula": "Li2ZrF6", "space_group": "P-31m", "property": "refractive index and optical absorption", "method": {"name": "r²SCAN by independent particles, moved to HSE06's gap, without excitons, local fields, phonons or spin–orbit coupling", "program": "dft", "known_error": "In our tests on 54 crystals with direct gaps over 1.2 eV, it missed the refractive index measured below the gap by 3% on average, while Abbe numbers were about a quarter too high, and absorption near the edge was often only half the measured."}, "notes": ["The onsets rest on HSE06's gap, which is too narrow in such halides, and leave out excitons, which lower a real edge and so take back part of that error. In our tests on five, that gap lay from 1.5 eV under the measured edge of absorption to 0.3 above it.", "Coordinates of k are in the reciprocal axes of the conventional cell.", "The remaining notes are on the crystal's structure and ground state.", "The gap of a halide in r²SCAN is typically 25 to 35% too narrow, by our tests."], "values": {"refractive_index_at_long_wavelengths": 1.5, "electronic_permittivity": 2.25, "refractive_index_at_589_nm": 1.51, "birefringence_at_long_wavelengths": 0.007, "birefringence_at_589_nm": 0.008, "abbe_number": 84, "onset_of_direct_absorption_at_1_per_μm_eV": 9.13, "onset_above_band_gap_eV": 0.09, "onset_of_direct_absorption_at_10_per_μm_eV": 9.17, "direct_absorption_at_589_nm_per_μm": 0, "efficiency_of_an_ideal_solar_cell_0.5_μm_thick_by_direct_absorption_percent": 0.0}, "structure": {"cell": {"a": 4.951, "c": 4.642}, "sites": [["Li", "2c", "1/3", "2/3", 0], ["Zr", "1b", 0, 0, 0.5], ["F", "6k", 0.3304, 0, 0.2431]], "relaxed_in": "r²SCAN", "starting_structure": "a measured one from the Crystallography Open Database"}, "ground_state": {"method": "r²SCAN", "program": "dft", "energy_above_hull_meV_per_atom": 0, "magnetic_order": "none"}, "notes_on_the_results": {"notes": ["Every transition is moved up by 1.55 eV, which makes the least direct gap 9.13 eV, as in HSE06. The band gap in HSE06 is 9.04 eV, and without phonons nothing is absorbed between the two.", "The transition across r²SCAN's least direct gap, at a point near k = (0.44, 0, 0), is weak: its Kane energy 2|p|²/m is 0.29 eV, as a mean over polarisations (0.01 across c and 0.84 along c). The first transition at that point whose mean Kane energy is 1 eV or more lies 0.75 eV higher. But absorption is strong just above that gap, so the transition across the least direct gap doesn't describe the edge.", "The polarisations' onsets lie close together: their spread, from where one reaches 1 per μm to where all do, is 0.04 eV.", "Up to 16 eV, the mean ε₂, smoothed, has peaks of 3.9 at 9.8 eV and 4.8 at 13.4 eV."]}, "run_times": {"this_property": ["HSE06 single point with band energies (9 atoms, 4×4×4 k-mesh, bands at 3 k-points): 6 s on 16 vCPUs (Intel Xeon 6975P-C).", "r²SCAN single point with independent-particle optics, 2 runs (9 atoms, 6×6×6 k-mesh): 8 s (1 k-point for the optics, 25 empty bands) and 4.8 min (34 empty bands) on 4 vCPUs (AMD EPYC).", "Together these used 21 vCPU-minutes."]}}